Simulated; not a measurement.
{"formula": "NaGdRe4O16·4H2O", "space_group": "P-4n2", "property": "Bader charges", "method": {"name": "r²SCAN, with Bader's analysis of the density", "program": "our DFT code", "known_error": "In our tests on over 100 crystals, our DFT code's and VASP's mean charges of an element differed by 0.01 e in the median, and by about 0.3 e at most, in perchlorates, where our DFT code's match a calculation with all the electrons."}, "notes": ["Sites are numbered by element in the order of the structure's list, and are given only where an element's atoms differ by 0.05 e or more.", "A Bader charge is not an oxidation state: in a salt it's usually smaller, and in an alloy it also counts how the atoms share the space.", "Our own script averages the atoms' charges, and gives any maximum of the density on a bond between two like atoms of a non-metal or metalloid to those atoms.", "The values leave out spin–orbit coupling.", "The remaining notes are on the crystal's structure and ground state.", "The gap in r²SCAN is typically 20 to 30% too narrow, by our tests.", "r²SCAN can choose the wrong magnetic order, or give one to a crystal that really has none."], "caution": "The crystal's structure or ground state is in some doubt; see the notes after the results.", "values": {"mean_charges_e": {"Na": 0.92, "Gd": 2.34, "Re": 2.95, "O": -1.01, "H": 0.64}, "charges_of_unlike_sites_e": {"O1": -0.92, "O2": -0.94, "O3": -1.25, "O4": -1.0, "O5": -0.93}, "mean_basin_volumes_Å3": {"Na": 8.7, "Gd": 14.2, "Re": 11.5, "O": 17.7, "H": 1.9}}, "structure": {"cell": {"a": 12.476, "c": 5.731}, "sites": [["Na", "2a", 0, 0, 0], ["Gd", "2c", 0, 0.5, 0.25], ["Re", "8i", 0.0918, 0.2098, 0.4445], ["O", "8i", 0.0225, 0.141, 0.6562], ["O", "8i", 0.0511, 0.1699, 0.1696], ["O", "8i", 0.0591, 0.6463, 1.014], ["O", "8i", 0.0631, 0.3463, 0.4656], ["O", "8i", 0.1913, 0.7726, 0.5168], ["H", "8i", 0.0225, 0.7151, 0.0175], ["H", "8i", 0.1352, 0.6618, -0.0074]], "relaxed_in": "r²SCAN", "starting_structure": "a measured one from the Crystallography Open Database"}, "ground_state": {"method": "r²SCAN", "program": "our DFT code", "energy_above_hull_meV_per_atom": 4, "magnetic_order": "ferromagnetic", "kind_of_order_is_decided_in_this_method": false}, "notes_on_the_results": {"notes": ["The remaining notes are on the crystal's structure and ground state.", "The crystal's relaxation moved far from the starting structure.", "The magnetic order is undecided, since the lowest states are too close to rank with confidence."]}, "run_times": {"this_property": ["Our DFT code, r²SCAN single point with Bader charges (68 atoms, 63 k-points, spin-polarised): 3.2 min on 16 vCPUs (AMD EPYC)."]}}